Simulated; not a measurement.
{"formula": "C8H16Cl2CuHg2N8", "space_group": "P-1", "property": "magnetic ordering temperature, exchange couplings and magnons", "method": {"name": "r²SCAN+rVV10 fit to collinear orders' energies, with a classical Monte Carlo", "program": "The DFT code and UppASD 6.0.2", "known_error": "Our tests had too few crystals with such spins to give its error."}, "notes": ["These values belong to the calculated collinear order, which may well not be the real one, and another order would have others.", "The couplings are from the energies of collinear orders, with the relaxed crystal held. 14 runs were made, in cells of up to 74 atoms. The k-meshes have 12 points.", "This fit gave KCuF₃ five times its measured temperature, so with spins on Cu its temperatures may be far too high.", "The model leaves out anisotropy, which can hold a collinear order against a small gain.", "The Curie–Weiss temperature is much rougher than an ordering temperature, and can have the wrong sign where couplings compete.", "A coupling's neighbours are the number of such pairs that an atom of its first site has, on average.", "With the same couplings, quantum spins S would have mean-field and Curie–Weiss temperatures (S + 1)/S times as large as these classical ones.", "The values leave out spin–orbit coupling.", "The remaining notes are on the crystal's structure and ground state.", "Without a U, the gap in r²SCAN+rVV10 of a compound with moments on an open d shell can be several times too narrow.", "r²SCAN+rVV10 can choose the wrong magnetic order, or give one to a crystal that really has none."], "caution": "Some of these results are doubtful; see the notes after them.", "values": {"curie_temperature_K": null, "mean_field_temperature_K": null, "curie_weiss_temperature_K": -0.63, "model_keeps_the_order": false, "magnon_bandwidth_meV": null, "mean_spins_with_what_they_induce_μB": {"Cu": 1.0}, "chief_couplings": [{"pair": "Cu–Cu", "distance_Å": 6.14, "neighbours": 2, "J_meV": 0.0}, {"pair": "Cu–Cu", "distance_Å": 8.28, "neighbours": 2, "J_meV": -0.08}, {"pair": "Cu–Cu", "distance_Å": 9.95, "neighbours": 2, "J_meV": 0.0}]}, "structure": {"cell": {"a": 6.135, "b": 7.853, "c": 9.955, "alpha": 71.36, "beta": 86.17, "gamma": 71.36}, "sites": [["Cu", "1a", 0, 0, 0], ["Hg", "2i", 0.3252, 0.2868, 0.5362], ["C", "2i", 0.0828, 0.8414, 0.7781], ["C", "2i", 0.1764, 0.6754, 0.9097], ["C", "2i", 0.3136, 0.2213, 0.7519], ["C", "2i", 0.3451, 0.2918, 0.3294], ["N", "2i", 0.1067, 0.0192, 0.1773], ["N", "2i", 0.2445, 0.749, 0.0142], ["N", "2i", 0.2963, 0.1852, 0.8737], ["N", "2i", 0.3505, 0.3023, 0.2105], ["H", "2i", 0.0274, 0.7977, 0.6963], ["H", "2i", 0.0394, 0.6166, 0.9549], ["H", "2i", 0.1578, 0.8945, 0.2589], ["H", "2i", 0.2144, 0.9077, 0.7343], ["H", "2i", 0.2439, 0.0687, 0.153], ["H", "2i", 0.2645, 0.6523, 0.1128], ["H", "2i", 0.3188, 0.5645, 0.8869], ["H", "2i", 0.3995, 0.7712, -0.0101], ["Cl", "2i", 0.191, 0.6756, 0.4713]], "relaxed_in": "r²SCAN+rVV10", "starting_structure": "a measured one from the Crystallography Open Database"}, "ground_state": {"method": "r²SCAN+rVV10", "program": "dft", "energy_above_hull_meV_per_atom": 236, "magnetic_order": "ferromagnetic", "kind_of_order_is_decided_in_this_method": false}, "notes_on_the_results": {"notes": ["They are fitted to E = −Σ J e·e over pairs of unit vectors, so a positive J favours parallel spins. There are 4 couplings, out to 10.0 Å, which take in those of longer bonds. Of the couplings, 1 is too small to tell from none, and taken as none. The fit misses the energies by 0.00 meV per spin, where those energies span 0.16 meV per spin. One of the orders lies 0.16 meV per spin below the calculated order.", "All of one atom's couplings add up to: Cu −0.16 meV.", "Cooled in UppASD, the model ends in another collinear order, 0.16 meV per spin below this order. In that state the Cu–Cu pairs at 8.28 Å that are parallel in this order have a mean cosine of −1.00, and the Cu–Cu pairs at 9.95 Å that are parallel in this order have a mean cosine of −1.00.", "In a classical Monte Carlo (UppASD) the cooled state orders at 0.12 K, against 0.63 K in mean field. Since that state isn't the collinear order that was calculated, neither of its temperatures is given as a value. Its couplings of over a twentieth of the strongest join the spins only into chains. The Monte Carlo's figure then rests on what little holds the order together, and on the shape of the sample that was simulated, so it isn't given as a value. Whether and where the real crystal orders would also depend on quantum fluctuations and on the anisotropy, which is left out.", "The remaining notes are on the crystal's structure and ground state.", "Its volume ends 6% smaller than in the measured structure from which it began. The calculation leaves out thermal and zero-point expansion.", "The magnetic order is undecided, since the lowest states are too close to rank with confidence.", "The gap depends on the order: in r²SCAN+rVV10 and on the same k-points, another state, with opposed spins and no net moment, has a gap that is 0.06 eV wider."]}, "run_times": {"this_property": ["r²SCAN+rVV10 single point, 14 runs (74 atoms, 12 k-points, spin-polarised): 16 to 65 s each on 16 vCPUs (Intel Xeon), summing to 6.6 min.", "UppASD, classical Heisenberg Monte Carlo temperature scan with the model's ground state (1 spin and 3 couplings per cell, supercells of some thousands of spins): 25 s on 16 vCPUs (AMD EPYC).", "Together these used 1.9 vCPU-hours."]}}